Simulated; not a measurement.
{"material": "amorphous SiO₂/largely crystalline HfO₂ with an oxide layer of 50% Gd and 50% Zr", "family": "dipole layers between amorphous silica and largely crystalline hafnia", "design": {"dopant": "Gd", "codopant": "Zr", "share": 50}, "added_cations_1e14_per_cm2": {"Gd": 3.63, "Zr": 3.63}, "method": "Learned potentials made this structure. NEP89 quenched the two films, and PET-MAD relaxed them, and then, with every mass set to 25 u, melted the middle of the stack at 5000 K, held it at 3200 K for 4.5 ps, cooled it to 1400 K in 9 ps and then to 100 K, and relaxed it. r²SCAN in VASP at 420 eV (PAW, Γ point, dipole correction) then relaxed it for up to 12 steps, towards 0.12 eV/Å. Atoms tagged 0 stayed where the potentials put them, and those tagged 2 moved as one body. A threshold shift is the vacuum step of a blank, which is the same stack with a layer of HfO₂, less this stack's. The learned potential is poor for open 4f shells, so it melted Y in place of Gd, and only the DFT relaxation tells the two apart. There Gd is trivalent, with its 4f electrons held in the core, so their levels are left out of the gap. Our DFT code has no PAW file of Eu, Gd or Yb with 4f in the core, so VASP calculated these cells. The undoped ones are our DFT code's.", "check_against_measurements": "This method missed its check: for six elements, differences between mean shifts were 0.32 V off, where 0.25 was allowed and predicting no change gives 0.44. That supports a large change's direction, and not its size. The other quantities are unchecked. Measured with Gd alone, in other stacks: about −0.35 V from a cap of unknown dose, though +0.11 V without the gate's silicon overlayer (Caraveo-Frescas et al., Applied Physics Letters, 2012). No measured shift was compared for Zr.", "limits": "There is no silicon channel, gate metal or fixed charge, and the layer was put at the interface by hand. The potentials have no explicit long-range electrostatics. PET-MAD's energies favour large dipoles more than r²SCAN's do, so it probably exaggerates differences between layers. The slab's free faces can set its gap. The melt's height is fixed by an assumed volume for each oxide, which the added thickness mostly repeats.", "note": "This is one small glass. Its step scatters from glass to glass by 0.6 to 1.2 V, depending on the layer, so only the mean of many is a prediction. A state's shares are of its weight inside VASP's PAW spheres, and another division would give other shares.", "zero_of_the_shifts": "The blank only adds HfO₂ to HfO₂, which should shift nothing, yet its vacuum step lies 0.26 ± 0.05 V from that of the stack with no layer, for an unknown cause. So the zero of these shifts is unsure by about that much, and those from the blank were mostly more negative than the measured ones. This layer's mean shift is negative from the blank and positive from the stack with no layer, so the calculation doesn't show which way it moves a threshold.", "threshold_shift_of_all_cells_V": {"mean": -0.202, "standard_error": 0.063, "cells": 128, "mean_from_the_stack_with_no_layer": 0.063}, "r2SCAN": {"vacuum_step_hafnia_less_silica_eV": -1.355, "slab_gap_eV": 3.787, "highest_filled_state_shares": {"O": 0.94, "Si": 0.0, "Hf": 0.0, "Gd": 0.06, "Zr": 0.0}, "lowest_empty_state_shares": {"O": 0.12, "Si": 0.0, "Hf": 0.29, "Gd": 0.0, "Zr": 0.59}, "threshold_shift_V": 0.059, "largest_force_left_eV_per_angstrom": 0.182, "dopants": {"Gd": {"effective_coordination_number": 4.41, "oxygen_bond_angstrom": 2.245, "share_of_its_oxygens_on_Si": 0.63, "share_of_its_oxygens_on_Hf": 0.42}, "Zr": {"effective_coordination_number": 4.35, "oxygen_bond_angstrom": 2.018, "share_of_its_oxygens_on_Si": 0.33, "share_of_its_oxygens_on_Hf": 0.5}}, "Si_O_Si_bridges": 40, "oxygens_on_one_Si": 16, "O_O_bonds": 0}, "structure_from_the_learned_potentials": {"cell_angstrom": [10.5, 10.5, 29.0], "elements": "O O Si O O O O Si O O O Si O O O Si O Si Si O O O O O O O Si O Si Si O O O Si O O Si O Si O Si O O O O Si O O Si O Si O O O O Si O O Si O O Si Si O O Si Si O Si Si O O O O Hf O O O O O O O O O Hf Hf O Hf Hf O O Hf O Hf O O O Hf O Hf Hf O O O O O O Hf Hf O O O Hf Hf O O Hf O Hf O O Hf O O O Hf O O O O Hf Hf O Hf O O O Hf O O O O Hf Hf O O Gd O O O Zr O Gd O O O O O O O Zr Zr Gd Zr Gd O", "tags": "1000100110000110010010110010011010101111100110011111001110000100111100112212111222122212111221121121212122212211121212112222122111122211211121211111111111111111111111", "positions_angstrom": [[6.321, 9.024, 9.791], [10.329, 9.98, 5.324], [3.38, 1.358, 6.027], [6.757, 5.049, 8.221], [1.001, 9.195, 9.556], [6.169, 8.656, 5.524], [4.841, 9.188, 7.706], [4.482, 1.579, 12.131], [4.506, 9.388, 18.184], [3.032, 5.545, 5.099], [8.821, 7.913, 5.4], [7.364, 7.682, 6.067], [7.902, 3.769, 6.252], [8.165, 7.161, 10.012], [3.789, 2.044, 10.661], [0.332, 0.782, 6.142], [10.494, 8.426, 7.432], [4.335, 2.052, 9.071], [10.331, 9.633, 8.521], [9.469, 2.91, 8.248], [9.251, 4.71, 10.215], [4.723, 3.605, 8.848], [4.504, 5.908, 9.883], [5.481, 0.888, 9.082], [10.488, 4.592, 6.544], [1.016, 7.548, 5.133], [10.198, 3.619, 9.53], [3.54, 8.05, 5.761], [9.413, 3.357, 6.687], [6.983, 4.743, 12.253], [7.428, 8.663, 16.124], [0.295, 0.471, 7.746], [0.327, 2.481, 10.416], [10.304, 8.426, 5.802], [9.547, 1.007, 12.187], [1.853, 0.997, 5.707], [2.149, 9.567, 10.648], [3.611, 9.712, 9.915], [4.408, 3.308, 14.937], [5.81, 3.243, 15.714], [0.489, 1.543, 11.774], [9.912, 2.078, 5.82], [6.963, 6.157, 5.764], [6.54, 4.347, 10.741], [0.977, 4.658, 9.07], [3.625, 4.202, 5.865], [1.872, 6.428, 7.264], [3.884, 0.156, 12.633], [7.685, 8.42, 9.15], [6.055, 1.467, 11.924], [5.627, 4.824, 9.453], [4.477, 7.467, 14.022], [3.558, 1.579, 7.634], [3.666, 2.724, 5.175], [7.554, 3.612, 13.289], [5.05, 9.826, 9.164], [4.208, 2.649, 13.445], [4.324, 0.111, 5.56], [2.386, 6.914, 5.781], [5.187, 4.408, 6.232], [7.48, 7.823, 7.667], [8.974, 8.951, 15.379], [4.714, 9.126, 6.105], [2.556, 3.998, 7.088], [2.356, 8.249, 11.612], [9.057, 6.173, 10.903], [5.099, 6.025, 14.249], [1.21, 2.476, 12.851], [6.7, 4.818, 6.61], [1.29, 4.928, 7.5], [5.674, 5.464, 12.857], [8.835, 9.593, 9.126], [6.398, 5.751, 23.837], [1.148, 8.505, 22.076], [2.568, 3.115, 17.838], [1.139, 5.777, 21.885], [4.463, 3.99, 18.223], [9.99, 1.824, 19.944], [10.46, 6.864, 11.268], [4.652, 8.507, 22.064], [4.65, 0.532, 21.879], [6.398, 0.501, 23.832], [8.751, 0.085, 18.039], [2.895, 5.752, 23.831], [9.9, 9.625, 22.374], [8.146, 1.788, 23.469], [2.966, 1.728, 19.294], [8.147, 7.037, 23.466], [1.158, 0.749, 19.68], [1.077, 9.671, 18.389], [0.232, 7.049, 18.777], [4.648, 1.79, 23.463], [4.646, 3.255, 22.074], [4.7, 0.342, 19.589], [9.827, 9.742, 20.309], [9.898, 8.19, 23.901], [1.523, 0.334, 11.395], [8.232, 0.92, 19.865], [6.396, 8.192, 23.888], [4.537, 5.556, 19.589], [4.647, 7.042, 23.458], [8.068, 7.411, 18.861], [6.395, 2.942, 23.898], [5.347, 1.19, 17.701], [1.144, 3.252, 22.073], [9.895, 5.748, 23.837], [8.154, 8.502, 22.076], [9.632, 8.806, 18.576], [9.893, 4.372, 22.366], [9.894, 2.94, 23.894], [8.914, 6.009, 16.48], [8.088, 2.54, 16.93], [0.463, 6.476, 16.682], [2.894, 4.373, 22.366], [1.908, 5.629, 12.595], [2.901, 8.191, 23.888], [2.761, 8.48, 18.385], [9.901, 0.499, 23.845], [9.752, 1.538, 16.561], [2.188, 7.45, 16.827], [2.895, 2.941, 23.893], [2.901, 9.624, 22.363], [8.153, 0.526, 21.888], [4.649, 5.777, 21.881], [4.018, 9.901, 15.496], [1.146, 1.788, 23.465], [2.902, 0.5, 23.83], [6.336, 4.874, 20.308], [6.466, 10.077, 20.21], [6.802, 2.246, 19.574], [6.267, 3.024, 17.825], [6.398, 4.373, 22.368], [8.144, 3.248, 22.074], [1.144, 7.039, 23.465], [9.887, 4.744, 20.188], [2.812, 4.412, 20.185], [8.145, 5.776, 21.885], [1.224, 5.615, 19.775], [6.324, 5.981, 15.34], [2.932, 9.83, 20.218], [1.143, 0.53, 21.885], [1.368, 4.792, 17.823], [6.404, 9.624, 22.363], [7.013, 6.793, 17.056], [3.968, 4.905, 14.709], [0.539, 5.873, 14.783], [7.711, 1.362, 13.174], [9.279, 8.125, 14.036], [9.99, 8.385, 16.56], [3.084, 2.904, 15.866], [8.122, 5.575, 19.71], [8.206, 5.841, 12.246], [1.611, 4.009, 14.117], [10.093, 3.053, 15.302], [0.947, 1.833, 17.685], [2.901, 6.909, 19.633], [1.53, 8.688, 14.119], [7.301, 4.856, 17.95], [9.273, 0.055, 15.268], [6.576, 0.578, 14.866], [3.4, 9.138, 13.799], [0.553, 7.262, 13.25], [8.181, 4.22, 15.422], [5.744, 10.221, 16.303], [2.47, 6.209, 10.671], [5.36, 6.723, 18.204]]}, "structure_after_r2SCAN": {"cell_angstrom": [10.5, 10.5, 29.0], "elements": "O O Si O O O O Si O O O Si O O O Si O Si Si O O O O O O O Si O Si Si O O O Si O O Si O Si O Si O O O O Si O O Si O Si O O O O Si O O Si O O Si Si O O Si Si O Si Si O O O O Hf O O O O O O O O O Hf Hf O Hf Hf O O Hf O Hf O O O Hf O Hf Hf O O O O O O Hf Hf O O O Hf Hf O O Hf O Hf O O Hf O O O Hf O O O O Hf Hf O Hf O O O Hf O O O O Hf Hf O O Gd O O O Zr O Gd O O O O O O O Zr Zr Gd Zr Gd O", "tags": "1000100110000110010010110010011010101111100110011111001110000100111100112212111222122212111221121121212122212211121212112222122111122211211121211111111111111111111111", "positions_angstrom": [[6.325, 9.022, 9.789], [10.329, 9.98, 5.324], [3.38, 1.358, 6.027], [6.757, 5.049, 8.221], [1.014, 9.169, 9.53], [6.169, 8.656, 5.524], [4.841, 9.188, 7.706], [4.431, 1.635, 12.092], [4.573, 9.417, 18.065], [3.032, 5.545, 5.099], [8.821, 7.913, 5.4], [7.364, 7.682, 6.067], [7.902, 3.769, 6.252], [8.153, 7.152, 10.004], [3.72, 2.054, 10.621], [0.332, 0.782, 6.142], [10.494, 8.426, 7.432], [4.321, 2.057, 9.06], [10.331, 9.633, 8.521], [9.469, 2.91, 8.248], [9.249, 4.692, 10.208], [4.723, 3.605, 8.848], [4.561, 5.949, 9.83], [5.468, 0.891, 9.096], [10.488, 4.592, 6.544], [1.016, 7.548, 5.133], [10.204, 3.616, 9.517], [3.54, 8.05, 5.761], [9.413, 3.357, 6.687], [7.03, 4.708, 12.186], [7.558, 8.73, 15.997], [0.295, 0.471, 7.746], [0.367, 2.481, 10.374], [10.304, 8.426, 5.802], [9.53, 0.87, 11.972], [1.853, 0.997, 5.707], [2.156, 9.55, 10.618], [3.625, 9.674, 9.913], [4.437, 3.386, 14.845], [5.873, 3.272, 15.54], [0.469, 1.489, 11.692], [9.912, 2.078, 5.82], [6.963, 6.157, 5.764], [6.576, 4.318, 10.685], [0.974, 4.661, 9.061], [3.625, 4.202, 5.865], [1.872, 6.428, 7.264], [3.872, 0.206, 12.614], [7.686, 8.416, 9.147], [6.004, 1.581, 11.882], [5.642, 4.819, 9.434], [4.568, 7.512, 13.844], [3.558, 1.579, 7.634], [3.666, 2.724, 5.175], [7.644, 3.578, 13.183], [5.059, 9.824, 9.162], [4.102, 2.742, 13.361], [4.324, 0.111, 5.56], [2.386, 6.914, 5.781], [5.187, 4.408, 6.232], [7.48, 7.823, 7.667], [9.074, 9.026, 15.209], [4.714, 9.126, 6.105], [2.556, 3.998, 7.088], [2.329, 8.244, 11.602], [9.068, 6.169, 10.869], [5.174, 6.073, 14.139], [1.123, 2.393, 12.827], [6.7, 4.818, 6.61], [1.29, 4.928, 7.5], [5.708, 5.398, 12.784], [8.837, 9.588, 9.125], [6.485, 5.836, 23.61], [1.235, 8.59, 21.849], [2.65, 3.23, 17.761], [1.227, 5.862, 21.658], [4.578, 4.061, 18.039], [10.074, 1.891, 19.788], [10.486, 6.854, 11.167], [4.739, 8.591, 21.838], [4.738, 0.616, 21.652], [6.486, 0.585, 23.605], [8.87, 0.166, 17.838], [2.983, 5.837, 23.604], [9.988, 9.709, 22.147], [8.233, 1.872, 23.242], [3.072, 1.785, 19.134], [8.234, 7.121, 23.24], [1.236, 0.829, 19.48], [1.166, 9.786, 18.163], [0.436, 7.218, 18.588], [4.735, 1.874, 23.236], [4.734, 3.34, 21.847], [4.744, 0.39, 19.415], [9.929, 9.808, 20.094], [9.985, 8.274, 23.674], [1.558, 0.335, 11.33], [8.332, 0.995, 19.657], [6.483, 8.277, 23.661], [4.646, 5.628, 19.379], [4.735, 7.126, 23.231], [8.23, 7.449, 18.681], [6.483, 3.026, 23.671], [5.451, 1.238, 17.584], [1.231, 3.337, 21.846], [9.982, 5.832, 23.61], [8.241, 8.586, 21.849], [9.741, 8.884, 18.365], [9.98, 4.456, 22.14], [9.982, 3.024, 23.667], [9.052, 6.128, 16.371], [8.174, 2.561, 16.69], [0.601, 6.576, 16.503], [2.982, 4.458, 22.14], [1.953, 5.606, 12.476], [2.988, 8.276, 23.661], [2.806, 8.547, 18.208], [9.988, 0.584, 23.618], [9.856, 1.587, 16.409], [2.344, 7.496, 16.641], [2.982, 3.026, 23.666], [2.988, 9.709, 22.136], [8.24, 0.61, 21.662], [4.736, 5.861, 21.654], [4.031, 9.88, 15.468], [1.233, 1.873, 23.238], [2.989, 0.585, 23.603], [6.421, 4.93, 20.097], [6.554, 10.196, 20.0], [7.03, 2.407, 19.333], [6.365, 3.08, 17.604], [6.485, 4.458, 22.141], [8.231, 3.333, 21.847], [1.232, 7.123, 23.238], [10.0, 4.847, 19.978], [2.881, 4.466, 19.936], [8.232, 5.861, 21.658], [1.33, 5.726, 19.567], [6.427, 6.083, 15.193], [2.977, 9.895, 20.028], [1.23, 0.614, 21.658], [1.441, 4.908, 17.636], [6.492, 9.709, 22.136], [7.151, 6.862, 16.877], [4.035, 4.994, 14.662], [0.564, 5.893, 14.638], [7.738, 1.323, 13.066], [9.346, 8.172, 13.874], [10.13, 8.489, 16.367], [3.152, 2.964, 15.808], [8.212, 5.596, 19.485], [8.237, 5.832, 12.224], [1.659, 3.977, 14.015], [10.239, 3.103, 15.194], [1.022, 1.961, 17.583], [3.028, 6.968, 19.436], [1.576, 8.668, 14.094], [7.409, 4.894, 17.692], [9.32, 0.14, 15.074], [6.514, 0.531, 14.719], [3.435, 9.153, 13.758], [0.618, 7.289, 13.121], [8.365, 4.31, 15.272], [5.787, 10.215, 16.225], [2.494, 6.214, 10.554], [5.535, 6.783, 18.059]]}, "run_times": ["melt and quench of 2 cells with the learned potential PET-MAD, 64 runs (166 atoms): 2,068 to 4,930 s each on 4 vCPUs (AMD EPYC, Intel Xeon).", "r²SCAN relaxation in VASP, 128 runs (166 atoms): 1,004 to 11,550 s each on 16 vCPUs (AMD EPYC, Intel Xeon).", "HSE06 single point in VASP, 4 runs (166 atoms): 1,607 to 2,056 s each on 16 vCPUs (AMD EPYC, Intel Xeon)."]}